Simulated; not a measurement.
{"material": "amorphous Al₇₅B₂₅ oxide", "family": "silicate glasses and oxynitrides", "design": {"base": "Al", "second": "B", "second_percent": 25, "third": null, "third_percent": 0, "fourth": null, "fourth_percent": 0, "nitrogen": 0}, "nominal_atomic_percent": {"Al": 30.0, "B": 10.0, "O": 60.0}, "method": "One cell of this glass, which learned potentials quenched from the melt and DFT then relaxed. One cell's values scatter about the glass's. Springs kept the hot anions from pairing. So fast a quench leaves more disorder than a real glass has, and the composition may really crystallise or unmix. VASP then calculated the cells in r²SCAN+rVV10 at one k-point, without spin. A cell counts as relaxed if no force is over 0.15 eV/Å. A learned potential proposes how the ions follow a strain or a field, and directions in which it slides are pinned. That can leave one cell's modulus a fifth too high. The moduli are Voigt's averages, an upper bound. Neighbours are counted within 1.32 times the cation's usual distance to its three nearest anions, and their means are over the cations. The mean bond length averages each kind of bond's median. The formation energy is from the elements' crystals and molecules, whose runs had their own cutoff and k-meshes, with no correction. The electrons' responses are plain r²SCAN's. The spectrum is of independent electrons on a finer mesh, with the empty bands raised by HSE06's shift. Tauc's line is fitted where α is 30,000 to 200,000 per cm, and no gap is given where it ends well below the cells' lowest transitions. The index is at 633 nm, from ε∞ in a finite field, with that spectrum's dispersion.", "check_against_measurements": {"summary": "Against measurements on dense films and bulk glasses of oxides and oxynitrides, this method's mean error, and its root-mean-square error in a change, were: density 1% low and 5% (45 cases); Young's modulus 18% low and 21% (29 cases); index 1% high and 3% (34 cases); dielectric constant κ 3% low and 37% (76 cases); Tauc gap 13% low and 23% (31 cases, and 1 with no value). Over amorphous materials of all sorts, they were 1% high and 2% for 50 bond lengths, and 1% high and 13% for 53 coordination numbers. No formation energy or thermal conductivity was compared.", "properties": {"density": {"bar": "met", "least_change_taken_as_resolved": "12%"}, "Young's modulus": {"bar": "missed, with an error in a change of 21% (23% among films), against a bar of 11% and 64% for predicting no change", "least_change_taken_as_resolved": "26%"}, "refractive index": {"bar": "missed, with an error in a change of 4.1% among films, against a bar of 3.5% and 19% for predicting no change", "least_change_taken_as_resolved": "7%"}, "dielectric constant κ": {"bar": "missed, with an error in a change of 37% (45% among films), against a bar of 15% and 90% for predicting no change", "least_change_taken_as_resolved": "57%"}, "Tauc gap": {"bar": "missed, with an error in a change of 23%, against a bar of 9% and 39% for predicting no change", "least_change_taken_as_resolved": "26%"}, "mean bond length": {"bar": "missed, with an error in a change of 2.7% among films, against a bar of 2% and 22% for predicting no change", "least_change_taken_as_resolved": "4%"}, "mean coordination number": {"bar": "missed, with an error in a change of 13% (15% among films), against a bar of 10% and 69% for predicting no change", "least_change_taken_as_resolved": "17%"}}}, "atoms_in_the_cell": {"Al": 30, "B": 10, "O": 60}, "density_g_per_cm3": 2.959, "youngs_modulus_gpa": 146.25, "mean_coordination": 4.175, "mean_bond_length_angstrom": 1.731, "formation_energy_ev_per_atom": -3.048, "bulk_modulus_gpa": 113.473, "shear_modulus_gpa": 56.898, "failures": [], "structure_from_the_learned_potential": {"cubic_cell_side_angstrom": 10.169, "positions_angstrom": {"Al": [[6.241, 6.03, 1.524], [5.364, 8.203, 5.27], [3.673, 7.06, 7.113], [7.557, 8.013, 2.877], [8.125, 5.341, 6.266], [0.969, 1.454, 5.765], [4.601, 3.366, 2.555], [5.9, 5.767, 4.413], [0.938, 5.875, 8.111], [4.975, 9.44, 9.795], [7.428, 3.114, 5.11], [9.635, 3.139, 7.808], [1.677, 6.802, 3.695], [2.008, 3.624, 3.605], [5.261, 4.391, 7.488], [4.412, 2.678, 5.563], [3.052, 0.775, 1.704], [3.015, 9.847, 7.583], [8.44, 9.936, 5.478], [6.96, 3.636, 9.865], [2.847, 5.612, 1.102], [0.205, 9.323, 3.798], [4.247, 8.157, 2.253], [4.278, 2.155, 9.617], [7.954, 9.283, 9.823], [9.332, 1.802, 10.114], [2.07, 4.47, 6.171], [1.322, 8.484, 9.125], [7.816, 6.216, 8.886], [2.99, 9.652, 4.679]], "B": [[10.017, 0.207, 7.939], [0.152, 5.471, 0.14], [1.765, 2.335, 9.851], [9.955, 8.782, 1.288], [6.221, 0.585, 5.73], [9.23, 7.899, 7.495], [9.348, 6.063, 2.302], [4.797, 6.61, 9.399], [7.187, 2.861, 2.641], [9.568, 2.467, 2.601]], "O": [[8.825, 6.886, 6.6], [3.949, 8.71, 6.391], [6.52, 0.002, 9.957], [7.998, 6.33, 2.293], [0.377, 7.554, 7.976], [7.399, 4.957, 4.735], [10.049, 1.467, 7.225], [1.212, 10.016, 8.296], [0.488, 2.73, 9.473], [9.22, 0.261, 9.209], [5.419, 7.793, 9.276], [1.509, 5.666, 9.968], [8.674, 3.645, 6.367], [8.619, 8.918, 4.006], [4.843, 6.451, 5.723], [5.489, 3.289, 8.971], [6.142, 2.698, 3.482], [6.973, 3.185, 1.36], [10.011, 0.536, 4.817], [6.564, 7.392, 4.243], [9.277, 9.335, 7.023], [4.477, 5.89, 8.276], [0.504, 9.488, 2.14], [0.406, 8.067, 0.326], [8.524, 8.748, 1.299], [4.338, 8.751, 3.901], [5.914, 3.469, 6.063], [2.926, 4.164, 2.021], [0.596, 2.948, 2.833], [1.975, 5.256, 4.456], [8.314, 2.884, 9.086], [0.715, 4.323, 7.385], [2.24, 6.119, 6.932], [9.504, 5.552, 9.2], [2.643, 0.577, 3.36], [4.115, 0.519, 8.77], [3.891, 9.427, 1.08], [2.399, 0.478, 6.091], [4.959, 1.003, 5.676], [4.375, 2.015, 1.27], [2.834, 6.976, 2.297], [9.892, 5.181, 1.376], [5.389, 5.121, 2.806], [10.169, 6.741, 3.117], [2.803, 2.995, 9.316], [6.967, 5.311, 7.639], [3.643, 3.778, 6.736], [8.203, 7.917, 8.691], [2.951, 8.212, 8.562], [5.967, 7.767, 1.853], [3.694, 3.066, 4.036], [8.402, 2.874, 3.366], [6.584, 9.422, 5.871], [1.855, 1.276, 0.532], [1.607, 8.407, 4.477], [4.456, 6.07, 0.464], [7.408, 1.301, 5.532], [6.96, 5.419, 0.025], [9.189, 1.629, 1.608], [1.49, 2.999, 5.288]]}}, "structure_relaxed_by_dft": {"cubic_cell_side_angstrom": 10.176, "positions_angstrom": {"Al": [[6.248, 6.04, 1.519], [5.37, 8.207, 5.273], [3.675, 7.06, 7.105], [7.564, 8.022, 2.876], [8.13, 5.335, 6.267], [0.975, 1.454, 5.776], [4.597, 3.379, 2.552], [5.901, 5.778, 4.404], [0.942, 5.874, 8.113], [4.988, 9.46, 9.822], [7.429, 3.114, 5.104], [9.641, 3.141, 7.809], [1.684, 6.803, 3.699], [2.019, 3.627, 3.61], [5.266, 4.387, 7.494], [4.416, 2.682, 5.566], [3.049, 0.778, 1.717], [3.014, 9.843, 7.599], [8.451, 9.938, 5.48], [6.966, 3.653, 9.864], [2.854, 5.622, 1.099], [0.219, 9.336, 3.807], [4.256, 8.168, 2.263], [4.278, 2.157, 9.625], [7.959, 9.289, 9.841], [9.321, 1.804, 10.12], [2.071, 4.472, 6.174], [1.325, 8.477, 9.14], [7.828, 6.221, 8.876], [3.002, 9.66, 4.695]], "B": [[10.027, 0.206, 7.952], [0.144, 5.455, 0.133], [1.76, 2.339, 9.861], [9.962, 8.785, 1.295], [6.226, 0.584, 5.709], [9.231, 7.907, 7.502], [9.35, 6.05, 2.302], [4.8, 6.625, 9.397], [7.188, 2.875, 2.635], [9.579, 2.48, 2.61]], "O": [[8.808, 6.885, 6.619], [3.951, 8.716, 6.391], [6.531, 0.015, 9.998], [7.999, 6.33, 2.301], [0.373, 7.556, 7.985], [7.389, 4.956, 4.744], [10.067, 1.471, 7.237], [1.212, 10.011, 8.31], [0.478, 2.736, 9.488], [9.224, 0.258, 9.224], [5.412, 7.819, 9.283], [1.507, 5.671, 9.979], [8.682, 3.639, 6.363], [8.636, 8.918, 4.009], [4.841, 6.456, 5.712], [5.488, 3.297, 8.985], [6.145, 2.704, 3.479], [6.974, 3.205, 1.352], [10.025, 0.535, 4.828], [6.567, 7.402, 4.237], [9.279, 9.343, 7.03], [4.5, 5.904, 8.265], [0.504, 9.496, 2.147], [0.405, 8.066, 0.334], [8.524, 8.748, 1.307], [4.349, 8.766, 3.907], [5.926, 3.445, 6.084], [2.927, 4.176, 2.025], [0.601, 2.96, 2.849], [1.977, 5.259, 4.463], [8.312, 2.886, 9.085], [0.72, 4.319, 7.387], [2.239, 6.123, 6.929], [9.508, 5.546, 9.19], [2.639, 0.571, 3.373], [4.121, 0.517, 8.784], [3.893, 9.44, 1.091], [2.4, 0.472, 6.109], [4.961, 1.002, 5.646], [4.369, 2.024, 1.275], [2.846, 6.986, 2.302], [9.866, 5.161, 1.36], [5.397, 5.126, 2.798], [0.019, 6.722, 3.103], [2.801, 2.996, 9.316], [6.971, 5.3, 7.643], [3.648, 3.783, 6.738], [8.204, 7.927, 8.712], [2.946, 8.202, 8.558], [5.971, 7.778, 1.847], [3.706, 3.076, 4.038], [8.406, 2.896, 3.367], [6.592, 9.424, 5.872], [1.864, 1.277, 0.538], [1.613, 8.41, 4.483], [4.461, 6.072, 0.455], [7.419, 1.296, 5.508], [6.965, 5.439, 0.015], [9.192, 1.641, 1.614], [1.504, 2.994, 5.295]]}}, "run_times": ["melt and quench on the learned potential PET-MAD-S 1.6 (with VASP's single points, to correct its pressure), 6 runs (100 atoms): 2,738 to 7,891 s each on 4 vCPUs (AMD EPYC, Intel Xeon).", "r²SCAN+rVV10 relaxation in VASP, 6 runs (100 atoms): 159 to 470 s each on 16 vCPUs (AMD EPYC, Intel Xeon).", "r²SCAN response to a field in VASP, 4 runs (100 atoms): 443 to 861 s each on 16 vCPUs (AMD EPYC, Intel Xeon).", "r²SCAN+rVV10 force constants in VASP, 4 runs (100 atoms): 328 to 614 s each on 16 vCPUs (AMD EPYC, Intel Xeon).", "r²SCAN+rVV10 elastic constants in VASP, 6 runs (100 atoms): 475 to 1,062 s each on 16 vCPUs (AMD EPYC, Intel Xeon).", "HSE06 levels in VASP, 4 runs (100 atoms): 133 to 149 s each on 16 vCPUs (AMD EPYC, Intel Xeon).", "r²SCAN optical spectrum in VASP, 4 runs (100 atoms): 400 to 545 s each on 16 vCPUs (AMD EPYC, Intel Xeon)."]}